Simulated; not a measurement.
{"formula": "Sc4C2As", "space_group": "Cmcm", "property": "surface energy and work function", "of": {"face": "(0 0 1)", "terminations": ["ScAs, with Sc at 1.66 Å beneath it as cut", "Sc, with C at 0.53 Å beneath it as cut"]}, "method": {"name": "r²SCAN on a slab", "program": "dft", "known_error": "In our r²SCAN tests on four faces of Fe and Ni, work functions were 0.25 to 1.0 eV too low, and Fe's mean surface energy matched measurement; other magnets' are untested."}, "notes": ["The slab was started in the crystal's magnetic order, and no other was tried at the face.", "The surface stress is rough: in our test on one face of a metal, it went from 0.8 to 1.9 N/m with the mesh and the thickness.", "The cut breaks 25.6 Sc–Sc (3.24 to 3.46 Å), 15.4 Sc–As (2.79 to 3.15 Å) and 5.1 Sc–C (2.31 Å) bonds per nm², for the two new faces together.", "The slab's two sides differ, so its energy and stress are their means, and any pair of numbers is in the order of the terminations.", "The slab is bare and stoichiometric. A learned potential (PET-OMat) chose its cut and starting positions, from which r²SCAN relaxed it, with its middle held. A reconstruction may have been missed, and no other thickness was tried.", "The remaining notes are on the crystal's structure and ground state.", "r²SCAN can give a metal moments that are too large, or that the real one lacks, and can choose the wrong order."], "caution": "The crystal's structure or ground state is in some doubt; see the notes after the results.", "structure": {"cell": {"a": 3.494, "b": 11.178, "c": 11.552}, "sites": [["Sc", "4a", 0, 0, 0], ["Sc", "4c", 0, 0.4307, 0.25], ["Sc", "8f", 0, 0.2626, 0.606], ["C", "8f", 0, 0.3656, 0.0599], ["As", "4c", 0, 0.1117, 0.25]], "relaxed_in": "r²SCAN", "starting_structure": "a calculated one from the Open Quantum Materials Database", "slab": {"atoms": 14, "thickness_A": 11.6, "surface_cell": {"a": 3.49, "b": 5.86, "gamma": 72.6}}}, "values": {"mean_surface_energy_J_per_m2": 1.45, "work_function_eV": [3.66, 2.92], "mean_tensile_surface_stress_averaged_over_directions_N_per_m": 0.8, "outer_atoms_move_out_from_slab_middle_A": [{"Sc": -0.16, "As": -0.09}, {"Sc": -0.02}]}, "ground_state": {"method": "r²SCAN", "program": "dft", "energy_above_hull_meV_per_atom": 0, "magnetic_order": "antiferromagnetic", "kind_of_order_is_decided_in_this_method": false}, "notes_on_the_results": {"notes": ["Another cut of this face gives 1.45 J/m².", "The remaining notes are on the crystal's structure and ground state.", "The magnetic order is undecided, since the lowest states are too close to rank with confidence."]}, "run_times": {"this_property": ["The learned potential PET-OMat, first guess at the structure, which DFT may not use (14 atoms): 11 s on 4 vCPUs (AMD EPYC).", "The learned potential PET-OMat, screening and relaxations of candidate slabs, 3 runs (at most 96 atoms): from 36 s (1 face) to 3.8 min (13 faces) on 16 vCPUs, summing to 5.1 min.", "r²SCAN relaxation in a fixed cell (56 atoms, 20 k-points, spin-polarised, cell with vacuum, 5 steps): 10 s on one H100 GPU.", "r²SCAN relaxation in a fixed cell, 3 runs (spin-polarised, cell with vacuum): from 2.4 min (28 atoms, 44 k-points, 6 steps) to 16 min (84 atoms, 16 k-points, 7 steps) on 16 vCPUs, summing to 21 min.", "r²SCAN single point, 2 runs (spin-polarised): 6 s (14 atoms, 1,536 k-points) and 9 s (56 atoms, 40 k-points, cell with vacuum) on one H100 GPU.", "r²SCAN single point, 6 runs (spin-polarised): from 61 s (14 atoms, 1,040 k-points) to 4.4 min (84 atoms, 25 k-points, cell with vacuum) on 16 vCPUs, summing to 14 min.", "Together these used 11 vCPU-hours and 25 s of an H100.", "These runs were for 4 cuts of its faces together."]}}